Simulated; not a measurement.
{"formula": "YRhAu2", "space_group": "I-4m2", "property": "Mössbauer parameters", "of": {"nucleus": "197Au"}, "method": {"name": "r²SCAN", "program": "dft", "known_error": "Those of linear gold(I) were 11 to 38% too small, and those of square-planar gold(III) up to 1.9 mm/s off, most of all where the measured one is near zero."}, "notes": ["Spin–orbit coupling is left out, which can move the gradients at and beside Au. In our tests it moved some heavy elements' by next to nothing, and Bi's in Bi₂Se₃ by over half.", "The line was fitted to shifts from −1.47 to +2.45 mm/s, so one outside that range may be further off."], "structure": {"cell": {"a": 4.203, "c": 8.306}, "sites": [["Y", "2a", 0, 0, 0], ["Rh", "2c", 0, 0.5, 0.25], ["Au", "2b", 0, 0, 0.5], ["Au", "2d", 0, 0.5, 0.75]], "relaxed_in": "r²SCAN", "starting_structure": "a calculated one from the Alexandria database"}, "values": {"sites": {"Au1": {"isomer_shift_mm_per_s": null, "quadrupole_splitting_mm_per_s": -2.86, "Vzz_1e21_V_per_m2": -26.9, "asymmetry": 0, "Vzz_axis": "along c"}, "Au2": {"isomer_shift_mm_per_s": null, "quadrupole_splitting_mm_per_s": 2.24, "Vzz_1e21_V_per_m2": 21.1, "asymmetry": 0, "Vzz_axis": "along c"}}}, "ground_state": {"method": "r²SCAN", "program": "dft", "energy_above_hull_meV_per_atom": 45, "magnetic_order": "none"}, "notes_on_the_results": {"notes": ["The parameters are for atoms at rest. Velocities are for the γ ray of 77.3 keV. The splitting has the sign of eQVzz, for the ground level's tabulated quadrupole moment Q of +547 mb (Stone, IAEA, INDC(NDS)-0833, 2021). A site's number counts its element's sites in the structure's order.", "At Au1 the isomer shift comes out as +3.60 mm/s.", "At Au2 the isomer shift comes out as +3.38 mm/s.", "By Löwdin's projections in the DFT code, Au1's d orbitals hold 9.65 electrons, and dxy + dx²−y² − (dxz + dyz)/2 − dz² is −0.04, with z along the axis of Vzz; Au2's d orbitals hold 9.62 electrons, and dxy + dx²−y² − (dxz + dyz)/2 − dz² is +0.01, with z along the axis of Vzz. These counts move charge from anions to cations, so they compare only between sites with like neighbours, and to about 0.03 electron. A positive imbalance makes Vzz more positive, but uneven p orbitals, which aren't counted, often outweigh it.", "The isomer shift is against a source in Pt, from the density at the nucleus by a straight line that is fitted to the measured shifts of 12 sites. It misses those by nearly a fifth of their range, so the shift isn't given as a value."]}, "run_times": {"this_property": ["r²SCAN single point with electric field gradients (4 atoms, 16,000 k-points): 2.1 min on 4 vCPUs (Intel Xeon).", "r²SCAN single point with electric field gradients on a coarser k-mesh as a check (4 atoms, 5,488 k-points): 82 s on 4 vCPUs (Intel Xeon).", "r²SCAN single point (4 atoms, 3,200 k-points): 32 s on 4 vCPUs (Intel Xeon).", "Together these used 16 vCPU-minutes."]}}